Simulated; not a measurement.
{"formula": "Rh2TiSb", "space_group": "I4/mmm", "property": "orbital make-up of the electronic states", "method": {"name": "r²SCAN, with Löwdin's projections of the states", "program": "our DFT code", "known_error": "In our tests on 61 crystals, our DFT code and VASP agreed within 0.05 eV on a centre and 1 point on a share nine times in ten, but another choice of orbitals often changes a share by 10 to 60% of itself, and typically moves a centre by 0.1 eV, or by 0.3 for an early metal's d and 0.7 for a metal's p."}, "notes": ["Our DFT code projects the states on free atoms' orbitals, made orthogonal by Löwdin's method, and our own script averages over energy, so counts and shares are approximate.", "A shell's centre is the mean energy of the middle 80% of its filled states, over all its element's atoms, and its marks are the means around their 10% and 90% points. Its count includes its share of the bonds, so a formally empty shell has one too.", "Energies are from the Fermi level, and states are counted down to −12 eV, or −17 for Ti 3d, Sb 5s and Sb 5p. A shell may have gaps between its marks, so its centre is a mean and needn't be a level. Weight in a distant band can pull a mark far out, and the centre too.", "Densities of states are of both spins, and are converged to about 5%, except beside narrow peaks and in dips. Those at the Fermi level are averaged over about 0.1 eV, so beside a steep edge they take in its tail.", "The rest of the states lies in shells that aren't named, such as most elements' outer s, or in no orbital, as between the atoms. Most metals' empty p shells aren't projected on, so their neighbours' counts and shares take in part of that weight.", "These states are calculated without spin–orbit coupling, which would split Sb 5p."], "caution": "The crystal's structure or ground state is in some doubt; see the notes after the results.", "values": {"filled_shells": {"Rh 4d": {"electrons_per_atom": 8.5, "centre_eV": -3.09, "lower_mark_eV": -5.3, "upper_mark_eV": -1.4}, "Ti 3d": {"electrons_per_atom": 2.9, "centre_eV": -2.6, "lower_mark_eV": -5.7, "upper_mark_eV": -0.3}, "Sb 5s": {"electrons_per_atom": 1.5, "centre_eV": -11.25, "lower_mark_eV": -12.0, "upper_mark_eV": -6.5}, "Sb 5p": {"electrons_per_atom": 3.4, "centre_eV": -5.01, "lower_mark_eV": -6.8, "upper_mark_eV": -1.5}}, "states_at_the_fermi_level_per_eV_per_atom": 0.5, "mean_states_per_eV_per_atom_in_ranges_from_the_fermi_level": {"−1.5 to 0 eV": 0.49, "−0.3 to 0 eV": 0.72, "0 to 0.3 eV": 0.53, "0 to 1.5 eV": 0.97}, "shares_at_the_fermi_level_percent": {"Rh 4d": 50, "Ti 3d": 34, "Sb 5p": 11, "Sb 5s": 1, "the rest": 4}, "states_at_the_fermi_level_per_eV_per_atom_of_its_element": {"Rh 4d": 0.5, "Ti 3d": 0.69, "Sb 5s": 0.014, "Sb 5p": 0.23}}, "structure": {"cell": {"a": 4.04, "c": 7.632}, "sites": [["Rh", "4d", 0, 0.5, 0.25], ["Ti", "2a", 0, 0, 0], ["Sb", "2b", 0, 0, 0.5]], "relaxed_in": "r²SCAN", "starting_structure": "a calculated one from the Alexandria database"}, "ground_state": {"method": "r²SCAN", "program": "our DFT code", "energy_above_hull_meV_per_atom": 122, "magnetic_order": "antiferromagnetic", "kind_of_order_is_decided_in_this_method": false}, "notes_on_the_results": {"notes": ["Within 1.5 eV of the Fermi level the density of states, per eV and atom and averaged over about 0.1 eV, is highest (1.71) at +0.90 eV. Within 1.5 eV of the Fermi level it is lowest (0.20) at −0.50 eV.", "The remaining notes are on the crystal's structure and ground state.", "The magnetic order is undecided, since the lowest states are too close to rank with confidence. Only some starts reach its moments, and DFT often gives such a metal moments that the real one lacks, so this one's may not be real."]}, "run_times": {"this_property": ["Our DFT code, r²SCAN single point with density of states (8 atoms, 10×10×10 k-mesh, 18×18×18 k-mesh for the density of states, spin-polarised): 2.4 min on 16 vCPUs (Intel Xeon)."]}}